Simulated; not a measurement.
{"film": "amorphous InGaZnO₄ (cooled at 3 K/ps)", "defect": "an oxygen vacancy", "method": "Plane-wave PAW DFT in VASP 6.6.1, with the potentials In_d, Ga_d_GW, Zn, O and H, at 450 eV, in a periodic amorphous cell of about 72 metal atoms, made self-consistent at the one k-point (¼, ¼, ¼). Each run begins with a rough one in PBEsol, which in a charged cell gives a BRMIX warning, as it starts from neutral atoms. Every run is a single point at a structure that r²SCAN relaxed in our DFT code, in a cell that a learned potential had quenched. A defect's structure is a minimum from a search about one site. It needn't be the lowest there, nor its charge the stable one. The cell has one defect for about 100 O, and a uniform background cancels any charge. Its O are matched to the perfect film's by the least movement, which also names any vacant site, and a distance from the defect is from the nearest of that site and its H. r²SCAN and LAK are meta-GGAs, and HSE06 is a screened hybrid. A quadrupole coupling, as NMR sees it, is C_Q = eQV_zz/h, where V_zz is the largest principal value in size of the electric field gradient at the nucleus, with the atoms at rest and no spin. η is that tensor's asymmetry, from 0 to 1, and near 1 the sign of C_Q means little. Q is 2.85783 for ²H, −25.58 for ¹⁷O, 772 for ¹¹⁵In, 107 for ⁷¹Ga and 122 for ⁶⁷Zn, in mb (Pyykkö, Mol. Phys. 116, 1328, 2018), the last good to 8%. The cores are frozen, so their polarisation is left out. The atoms described are any H, any hydroxyl's O, the nearest metal to any H on metal and, where electrons are trapped, the nearby metal or pair of metals whose spheres gain most s electrons in r²SCAN. Beside an H, those must also match the metals that hold the electrons in our DFT code. If that leaves no O or no metal, the most changed one is added, which is that within 4 Å whose 1s level the defect moves most, up or down. In, Ga and Zn count as bonded to O within 2.65, 2.35 and 2.5 Å, and to H within 2.45, 2.2 and 2.25, and H to O within 1.3.", "film's_making": "The film is modelled by 8 cubic, periodic and stoichiometric cells of 168 atoms, with no surface and no hydrogen of their own. A learned potential cooled each from a melt, at 3 K/ps from 1,900 to 700 K, at no pressure. r²SCAN relaxed the cells to zero pressure, though a cube keeps a shear stress of about 1 GPa, and aged them: it put a vacancy (neutral, and +2) or a proton at each O, or a hydride beside each metal atom, relaxed, undid that and relaxed again, and kept any form that was over 0.04 eV lower with no O–O or metal–metal bond. A wider search can still find lower ones. A sputtered or ALD film isn't made so, and its structure may differ.", "known_errors": "Against PySCF's r²SCAN with all electrons in 11 small molecules, the gradients at In, Ga and Zn were on average 10 to 12% too small with the usual potentials, and 2 to 4% with semicore ones, which free the next s and p shells. With either they were about 4% too small at O, and 3% too large at H. In four cells of amorphous InGaZnO₄, semicore potentials raised In's by 10%, Ga's by 9% and Zn's by 4%. No value here is corrected for that. In five defects' cells with the usual potentials, a cutoff of 600 eV or four k-points moved an element's in r²SCAN by under 1% on average. No larger cell was tried, and no second code has repeated a film.", "lab_check": "Against seven measured couplings of Zn, Ga and O in crystalline oxides and hydroxides, r²SCAN's median miss was 20%, which misses our bar of 15%, LAK's 20% and HSE06's 18%. r²SCAN's were 20 to 26% too small at three Ga, 43% at the one Zn, and up to 17% too large at three O. With semicore potentials, which we tried afterwards, its median miss was 18%. We found none at In or H, or in a film.", "series": "Quadrupole couplings: oxygen vacancies in amorphous InGaZnO₄ (cooled at 3 K/ps)", "cell": {"name": "cell 1, site 140", "atoms_with_no_defect": "In24 Ga24 Zn24 O96", "side_Å": 12.86, "film's_density_g/cm³": 5.88}, "charge": "+2", "metals_about_the_vacant_site_in_the_perfect_film": "InGa2", "atoms_within_4_Å_of_the_defect_or_described_below,_by_their_numbers_in_this_cell,_xyz_in_Å": "the vacant site: 0.00 0.00 0.00; Ga 29: -1.76 -1.11 -1.27; O 74: 1.32 -0.93 -1.95; O 154: -0.59 -2.40 -0.64; Zn 60: 0.47 0.61 -2.58; Ga 41: 2.51 -0.84 -0.64; In 6: 0.36 0.91 2.58; Zn 52: 0.39 -2.47 1.20; O 87: -2.80 -0.25 0.02; O 162: 2.66 0.96 -0.16; O 111: 0.64 -1.12 2.66; O 163: -1.41 0.06 -2.65; O 113: -1.69 1.18 2.25; Zn 63: -2.58 1.67 0.33; O 138: 1.00 2.57 1.41; O 155: 2.24 -2.27 0.54; O 97: -1.43 3.04 -0.12; In 9: 1.74 2.85 -0.71; Zn 71: -2.80 -0.43 2.07; O 78: 0.58 2.50 -2.42; Zn 57: 0.78 -2.75 -2.29", "about_this_form": ["A wider search in r²SCAN has since found a lower form at this site and charge."], "nuclei": [{"nucleus": "¹⁷O of atom 154", "is": "the most changed O within 4 Å", "neighbours_(and_how_many_O_each_metal_has)": "Ga at 1.86 Å (4 O), Zn at 2.02 Å (4 O), Zn at 2.08 Å (4 O), Zn at 2.17 Å (4 O)", "from_the_defect_Å": 2.56, "in_the_perfect_film": "Ga at 1.88 Å (5 O), Zn at 1.97 Å (4 O), Zn at 2.12 Å (4 O), Zn at 2.13 Å (4 O)", "moved_from_there_Å": 0.17, "in_the_perfect_film_in_r²SCAN": {"C_Q_MHz": 2.3, "η": 0.41}, "C_Q_MHz": {"r²SCAN": 3.15, "LAK": 3.09, "HSE06": 3.2}, "η": {"r²SCAN": 0.66, "LAK": 0.62, "HSE06": 0.7}}, {"nucleus": "¹¹⁵In of atom 6", "is": "the most changed metal within 4 Å", "neighbours": "O at 2.05, 2.09, 2.13 and 2.26 Å; nearest metal Ga at 3.19 Å", "from_the_defect_Å": 2.76, "in_the_perfect_film": "O at 2.06, 2.07, 2.11 and 2.13 Å; nearest metal Ga at 3.15 Å", "moved_from_there_Å": 0.67, "in_the_perfect_film_in_r²SCAN": {"C_Q_MHz": -191, "η": 0.97}, "C_Q_MHz": {"r²SCAN": 277, "LAK": 272, "HSE06": 293}, "η": {"r²SCAN": 0.98, "LAK": 0.98, "HSE06": 0.99}}], "other_atoms_within_4_Å": {"columns": "the atom (and its neighbours), its distance from the defect in Å, C_Q in MHz in the perfect film in r²SCAN, the same here in r²SCAN, LAK and HSE06, and η here in r²SCAN", "rows": ["Ga 29 (4 O, was 5 O) 2.44 -16.5 -14.0 -14.0 -14.7 0.94", "O 74 (GaZn2) 2.53 2.78 4.58 4.27 4.74 0.41", "Zn 60 (4 O) 2.69 31.1 31.7 32.2 32.2 0.80", "Ga 41 (4 O) 2.73 13.7 18.9 18.9 19.7 0.60", "Zn 52 (4 O) 2.77 27.5 24.3 24.8 24.6 0.65", "O 87 (InGaZn2) 2.81 -2.29 -2.84 -2.65 -2.97 0.49", "O 162 (In2Ga) 2.83 5.22 5.50 5.17 5.70 0.68", "O 111 (In2Zn) 2.96 5.76 5.89 5.46 6.19 0.36", "O 163 (Ga2Zn) 3.00 5.43 5.27 4.88 5.48 0.80", "O 113 (InZn3) 3.05 2.67 -3.36 -3.13 -3.59 0.95", "Zn 63 (4 O) 3.09 33.0 33.5 34.1 33.8 0.81", "O 138 (In3Ga) 3.09 -3.01 -3.61 -3.43 -3.78 0.86", "O 155 (InGaZn2) 3.23 -2.28 -1.46 -1.46 -1.52 0.48", "O 97 (In2Zn) 3.36 5.12 4.96 4.59 5.21 0.24", "In 9 (5 O) 3.41 95 108 107 116 0.35", "Zn 71 (4 O) 3.51 -24.0 -25.2 -25.4 -26.6 0.26", "O 78 (In2Zn2) 3.53 2.21 2.14 1.97 2.30 0.86", "Zn 57 (4 O) 3.66 15.9 21.7 22.2 22.2 0.23"]}, "run_times": ["r²SCAN ground state, with core levels and field gradients, in VASP, 2 runs (167 to 168 atoms): 471 to 571 s each on 16 vCPUs (Intel Xeon).", "LAK ground state, with core levels and field gradients, in VASP (167 atoms): 685 s on 16 vCPUs (Intel Xeon).", "HSE06 ground state, with core levels and field gradients, in VASP (167 atoms): 4,225 s on 16 vCPUs (AMD EPYC)."]}